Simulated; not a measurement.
{"title": "Later ligand exchange, on hydroxylated monoclinic HfO₂(001), with 7.6 bridging OH per nm²: first MoO₂Cl₂ binds at O–H and loses Cl as HCl; and in this step the grafted group loses Cl as HCl to another O–H", "sort": "later ligand exchange", "process": "Steps of this sort occur in a precursor's half-cycle of atomic layer deposition. These molecules and this surface are one of many combinations that were calculated for comparison, and need not be a working process.", "equation": "O–H* + O–MoO₂Cl* → (O)₂MoO₂* + HCl", "notation": "A star marks what is bound to the surface. The atoms before a grafted atom count the surface's hydrogens that its ligands have taken, and it may be bonded to more.", "surface": "hydroxylated monoclinic HfO₂(001), with 7.6 bridging OH per nm², carrying the product of O–H* + MoO₂Cl₂ → O–MoO₂Cl* + HCl. Its Mo atom is bonded to two O and one OH of the face's own", "molecules": ["MoO₂Cl₂, dichlorodioxomolybdenum", "HCl, hydrogen chloride"], "series": [{"series": "on several surfaces: first MoO₂Cl₂ binds at X–H and loses Cl as HCl; and in this step the grafted group loses Cl as HCl to another X–H", "what_changes": "the surface", "here": "hydroxylated monoclinic HfO₂(001), with 7.6 bridging OH per nm²"}, {"series": "on hydroxylated monoclinic HfO₂(001), with 7.6 bridging OH per nm²: MoO₂Cl₂ loses one Cl after another, the first as it arrives from the gas", "what_changes": "the number of ligands already lost", "here": 1}], "method": {"slab": "The slab was cut from the bulk crystal, with 4 trilayers, of which the lowest is held. Water was split on it, at places that were sought with the learned potential PET-MAD and ranked in r²SCAN+rVV10. Its back has the same ending, which is held too. The cell has r²SCAN+rVV10's own lattice constants. For this record DFT relaxed all but the 36 held atoms of the slab's 123 (Hf₃₂MoH₁₅O₇₄Cl), in a periodic cell of 10.18 by 10.37 Å at 90° (1.06 nm²) that is 27.5 Å high.", "dft": "Plane-wave PAW DFT in our DFT code, with a cutoff of 540 eV (around which the plane waves fade out), the Γ point alone, Gaussian smearing of 0.01 eV and a dipole correction. Each gas is one molecule in a box, at the same cutoff. Structures were converged on r²SCAN+rVV10's own forces, to 0.03 eV/Å unless a doubt says otherwise, by our optimiser, in which a learned potential only chooses the next point. Each energy is then a single point with a search for lower electronic states, magnetic ones included. The values in HSE06-D3(BJ), rev-vdW-DF2, RPBE and ωB97M-V are such single points on r²SCAN+rVV10's structures, and not those methods' own minima or saddles. RPBE has no dispersion term, so can put a state that dispersion binds, as it does a large adsorbed molecule, far too high.", "search": "Paths were searched with the potential PET-MAD (PET-MAD-S 1.6, learned from r²SCAN without spin), with D3(BJ) added. From 12 choices of reacting atoms it relaxed 288 poses with the bonds half made, tried to climb from 44 of them to saddles, and drove the bonds from 30 other starts, and found 12 paths, repeats included. The choices were of these sorts: at an OH bonded to two Hf and one Mo, with that group's own hydrogen; at an OH bonded to two Hf, with that group's own hydrogen; at an OH bonded to two Hf, with the proton of a neighbour, an OH bonded to two Hf; at an OH bonded to two Hf and one Mo, with the proton of a neighbour, an OH bonded to two Hf; at an O atom bonded to three Hf, with the proton of a neighbour, an OH bonded to two Hf; with the proton of an OH bonded to two Hf, the Mo keeping the bonds that it has. A second learned potential made 141 further searches for saddles. 6 of the lowest paths were then tried in DFT. The record gives one that runs downhill from the gas if there is one, and otherwise the lowest, preferring those without side reactions. Each saddle has a negative curvature in DFT, and was followed down on both sides. A lower path, or another reaction altogether, may exist.", "zero_point_terms": "They are harmonic, from the vibrations of 12 atoms at and around the reacting bonds, with all the others held. Each is for r²SCAN+rVV10's own states, and needn't suit a method whose value is between others."}, "known_errors": ["This sort of step missed our check against measurements. Against 4 measured apparent activation energies, of silanes with silica's OH and of water with Al–CH₃, with zero-point terms added, r²SCAN+rVV10 was off by 0.27 eV on average (31% of their mean size), and too low in 2. On the same structures the error was 0.26 eV (30%) in HSE06-D3(BJ), 0.28 eV (33%) in rev-vdW-DF2, 0.48 eV (56%) in RPBE. Of 5 differences over 0.3 eV between those cases, r²SCAN+rVV10 had the right sign in 3, and was off by 0.45 eV (55%) on average. One reference was measured in supercritical CO₂, and one is our slope through two measured rates. No barrier of a metal precursor, or on a nitride, was checked. As a rough test of energies, one molecule's ligand exchanges in r²SCAN+rVV10 released this share of a whole cycle's measured heat, which includes the film's condensation: 72% for Al₂O₃.", "In 97 random steps of this kind, searched with one potential, a second search with twice the tries found a path more than 0.1 eV lower, or one with no barrier, in 16, where barriers averaged 0.9 eV. Three slower ones hadn't ended, and neither search can find a mechanism that wasn't among its routes.", "On our structures, mostly of non-metals, VASP's single points repeated 133 of r²SCAN+rVV10's barriers to 0.008 eV on average (1% of their mean size), and 159 reaction energies to 0.012 eV (1%). A finer k-mesh moved such values by under 0.01 eV on average (under 1%), and by 0.17 eV at most.", "Energies are electronic ones, extrapolated to no smearing, with no zero-point, thermal or entropy terms and no spin–orbit coupling. They hold for this slab and coverage, and the slab's size wasn't varied for this case."], "doubts": ["Some of these results are doubtful; see the notes after them."], "reacting_bonds": {"site_and_mechanism": "with the proton of an OH bonded to two Hf, the Mo keeping the bonds that it has", "bonds_to_form": ["H111–Cl123"], "bonds_to_break": ["O102–H111"], "bonds_free_to_break_or_stay": ["Mo120–Cl123"]}, "outcome": "One saddle was found on the path. After that the atoms had to be dragged into the product's bonding, and fell out of it when they were let go, so the path's end is no minimum. The path's end lies 1.04 eV above the saddle, so the whole step needs more than its barrier. The path's largest rise is from the surface before the step to the products apart.", "values": [{"quantity": "barrier, for a part of the step", "definition": "The energy of the saddle less that of the surface before the step.", "eV": {"r²SCAN+rVV10": 0.53, "HSE06-D3(BJ)": 0.55, "rev-vdW-DF2": 0.57, "RPBE": 0.73, "ωB97M-V": 0.57}, "agreement": "The slab's 4 methods with dispersion span 0.04 eV, or 8% of r²SCAN+rVV10's value.", "zero_point_term_to_add_eV": {"r²SCAN+rVV10": 0.0}}, {"quantity": "largest rise", "definition": "Each method's own largest rise from one state to a later one, between the reactants and the products, among the states that it calculated. In r²SCAN+rVV10 it's from the surface before the step to the products apart.", "eV": {"r²SCAN+rVV10": 1.75, "HSE06-D3(BJ)": 1.73, "rev-vdW-DF2": 1.57, "RPBE": 0.95, "ωB97M-V": 1.83}, "agreement": "The slab's 4 methods with dispersion span 0.26 eV, or 15% of r²SCAN+rVV10's value.", "zero_point_term_to_add_eV": {"r²SCAN+rVV10": -0.15}}, {"quantity": "reaction energy", "definition": "The energy of the products apart less that of the surface before the step. It's negative where the step releases energy. The surface after was relaxed from this path's end, and may not be in its lowest form.", "eV": {"r²SCAN+rVV10": 1.75, "HSE06-D3(BJ)": 1.73, "rev-vdW-DF2": 1.57, "RPBE": 0.95, "ωB97M-V": 1.83}, "agreement": "The slab's 4 methods with dispersion agree on the sign, and span 0.26 eV, or 15% of r²SCAN+rVV10's value. RPBE, without dispersion, has the same sign as r²SCAN+rVV10.", "zero_point_term_to_add_eV": {"r²SCAN+rVV10": -0.15}}, {"quantity": "reaction energy to the lowest product found", "definition": "The same equation's energy, to the lowest product of a separate search over sites and conformers, which a learned potential proposed and DFT relaxed. No path to that product was calculated. This case's series take this value. Its route or site, before it relaxed: at an OH bonded to two Hf and one Mo, with the proton of a neighbour, an OH bonded to two Hf. In it O101 is bonded to H119, Hf99 and Hf95; O114 is bonded to Mo120, Hf99 and Hf96; H119 is bonded to O101; Mo120 is bonded to O121, O122, O106, O104 and O114.", "eV": {"r²SCAN+rVV10": 1.33, "HSE06-D3(BJ)": 1.28, "rev-vdW-DF2": 1.19, "RPBE": 0.68, "ωB97M-V": 1.4}, "agreement": "The slab's 4 methods with dispersion agree on the sign, and span 0.21 eV, or 16% of r²SCAN+rVV10's value. RPBE, without dispersion, has the same sign as r²SCAN+rVV10."}], "notes": ["Where two minima follow each other on the path, the saddle between them wasn't located. They can differ in conformation or in bonding.", "No rate is given, since the barrier or the vibrations that were calculated don't support one."], "states": {"about": "All of these are r²SCAN+rVV10's, unless a key names another method. An atom's number is its place in the cell, and a bonded neighbour is any atom within about 1.3 times the sum of the covalent radii, which at a saddle can be a mere contact. Energies count from the surface before the step, with any arriving gas far away. An imaginary wavenumber is from DFT's curvature along a direction that the optimiser's model gave, so its size is a lower limit. Stiff vibrations are the harmonic ones above 1300 cm⁻¹, of the atoms around the reacting bonds alone. A slab's gap and edges are those of the whole thin slab at its k-points, surface states and underside included, so they aren't the material's own. Where a molecule has no bound empty level, its LUMO is a state of its box. The dipole is the whole cell's, and is positive where its positive end is on top.", "in_order": [{"state": "the surface before the step", "is": "a minimum", "energy_eV": 0.0, "lengths_Å": {"H111–Cl123": 3.92, "O102–H111": 0.98, "Mo120–Cl123": 2.37}, "stiff_vibrations_per_cm": [3492, 3776], "bonded_neighbours_Å": {"O102": "H111 0.98, Hf97 2.16, Hf94 2.16", "H111": "O102 0.98", "Mo120": "O121 1.69, O122 1.75, O106 1.98, O104 2.12, O114 2.23, Cl123 2.37", "Cl123": "Mo120 2.37"}, "bader_charges_e": {"O102": -1.32, "H111": 0.61, "Mo120": 2.71, "Cl123": -0.57}, "gap_eV": {"r²SCAN+rVV10": 3.05, "HSE06-D3(BJ)": 4.17}, "band_edges_from_the_vacuum_eV": {"r²SCAN+rVV10": {"highest_filled": -7.61, "lowest_empty": -4.55}, "HSE06-D3(BJ)": {"highest_filled": -8.35, "lowest_empty": -4.18}}, "dipole_e_Å": -0.37}, {"state": "the path's start", "is": "a minimum", "energy_eV": 0.0, "lengths_Å": {"H111–Cl123": 3.92, "O102–H111": 0.98, "Mo120–Cl123": 2.38}}, {"state": "the saddle", "is": "a saddle", "energy_eV": 0.53, "lengths_Å": {"H111–Cl123": 2.77, "O102–H111": 0.97, "Mo120–Cl123": 3.21}, "angles_deg": {"O102–H111–Cl123": 122, "Mo120–Cl123–H111": 132}, "imaginary_wavenumber_per_cm": 105, "stiff_vibrations_per_cm": [3597, 3781], "bonded_neighbours_Å": {"O102": "H111 0.97, Hf94 2.12, Hf97 2.18", "H111": "O102 0.97", "Mo120": "O121 1.68, O122 1.75, O106 1.89, O104 1.93, O114 2.21", "Cl123": "Hf96 2.87"}, "bader_charges_e": {"O102": -1.32, "H111": 0.62, "Mo120": 2.72, "Cl123": -0.72}, "gap_eV": {"r²SCAN+rVV10": 2.56, "HSE06-D3(BJ)": 3.51}, "dipole_e_Å": -0.4, "other_bonds_since_the_reactants": "Hf96–Cl123 formed"}, {"state": "intermediate 1", "is": "a minimum", "energy_eV": 0.22, "lengths_Å": {"H111–Cl123": 2.42, "O102–H111": 0.97, "Mo120–Cl123": 4.33}, "other_bonds_since_the_reactants": "Hf97–Cl123 formed"}, {"state": "the path's end", "is": "no minimum, but the point to which the atoms were dragged", "energy_eV": 1.56, "lengths_Å": {"H111–Cl123": 1.28, "O102–H111": 2.81, "Mo120–Cl123": 5.14}}, {"state": "the surface after the step", "is": "a minimum", "stiff_vibrations_per_cm": [3775], "bonded_neighbours_Å": {"O102": "Hf94 1.92, Hf97 2.01", "Mo120": "O121 1.69, O122 1.75, O104 1.88, O106 1.88, O114 2.23"}, "bader_charges_e": {"O102": -1.28, "Mo120": 2.72}, "gap_eV": {"r²SCAN+rVV10": 2.98, "HSE06-D3(BJ)": 4.1}, "band_edges_from_the_vacuum_eV": {"r²SCAN+rVV10": {"highest_filled": -7.28, "lowest_empty": -4.3}, "HSE06-D3(BJ)": {"highest_filled": -8.03, "lowest_empty": -3.93}}, "dipole_e_Å": -0.2}, {"state": "the leaving gas", "is": "a molecule of HCl", "lengths_Å": {"H111–Cl123": 1.28}, "stiff_vibrations_per_cm": [2970], "bonded_neighbours_Å": {"H111": "Cl123 1.28", "Cl123": "H111 1.28"}, "bader_charges_e": {"H111": 0.29, "Cl123": -0.29}, "homo_lumo_gap_eV": {"r²SCAN+rVV10": 7.77, "HSE06-D3(BJ)": 8.29}}]}, "structures": {"about": "Positions in Å of the reacting groups and the atoms that hold them, with the vacuum along +z. The slab is periodic in its plane, so two bonded atoms may be printed a cell apart. The minima and saddles are r²SCAN+rVV10's.", "the path's start": "Hf94 1.63 7.98 15.47; Hf96 1.62 13.10 15.52; Hf97 -1.35 10.55 15.80; O102 0.49 9.58 16.36; O104 0.54 14.71 16.13; O106 2.26 16.74 16.78; H111 1.12 10.22 16.75; O114 2.86 14.33 17.15; Mo120 1.19 15.56 17.97; O121 1.95 16.01 19.40; O122 -0.32 16.43 17.86; Cl123 0.47 13.47 18.83", "the saddle": "Hf94 1.63 8.01 15.46; Hf96 1.62 12.97 15.60; Hf97 -1.33 10.57 15.87; O102 0.50 9.54 16.41; O104 0.53 14.69 16.14; O106 2.31 16.78 16.91; H111 1.09 10.13 16.91; O114 2.82 14.27 17.11; Mo120 1.15 15.54 17.76; O121 1.62 15.18 19.34; O122 -0.39 16.37 17.86; Cl123 0.16 12.50 18.03", "the surface after the step": "Hf94 1.52 8.13 15.52; Hf96 1.68 13.05 15.51; Hf97 -1.28 10.50 15.81; O102 0.36 9.45 16.31; O104 0.41 4.13 16.47; O106 2.31 6.48 16.86; O114 2.84 4.02 17.08; Mo120 1.13 5.31 17.74; O121 1.51 4.81 19.30; O122 -0.37 6.20 17.82"}, "notes_on_the_results": {"doubts": ["Another proposed path, which might be lower, came to nothing in DFT. It reacted in another way first."]}, "run_times": ["search for the lowest product with the learned potential PET-MAD and D3(BJ), 2 runs (123 to 125 atoms): 526 to 748 s each on 16 vCPUs (AMD EPYC).", "first guesses at the step's saddles with the learned potential PET-MAD and D3(BJ), 3 runs (123 to 125 atoms): 331 to 820 s each on 16 vCPUs (AMD EPYC, Intel Xeon).", "relaxations with a learned potential, and not DFT, 2 runs (121 to 123 atoms): 18 to 25 s each on one shared H100.", "checks of the proposed structures with the learned potential PET-MAD and D3(BJ), 4 runs (123 to 125 atoms): 34 to 195 s each on 8 vCPUs (AMD EPYC, Intel Xeon).", "r²SCAN+rVV10 relaxation in our DFT code, with the learned potential PET-MAD choosing the steps, 10 runs (120 to 123 atoms): 39 to 434 s each on 16 vCPUs (AMD EPYC).", "r²SCAN+rVV10 single point in our DFT code, with a search for lower electronic states, 16 runs (120 to 123 atoms): 98 to 711 s each on 16 vCPUs (AMD EPYC, Intel Xeon).", "r²SCAN+rVV10 relaxation of a molecule in our DFT code, with the learned potential PET-MAD choosing the steps, 3 runs (2 to 5 atoms): 17 to 26 s each on 8 vCPUs (AMD EPYC, Intel Xeon).", "r²SCAN+rVV10 single point of a molecule in our DFT code, with a search for lower electronic states, 3 runs (2 to 5 atoms): 13 to 40 s each on 8 vCPUs (AMD EPYC).", "search for the step's paths with the learned potential PET-MAD and D3(BJ), 2 runs (123 atoms): 3,398 to 4,108 s each on 16 vCPUs (Intel Xeon).", "searches for saddles and their ends with a learned potential, and not DFT, 6 runs (123 atoms): 16 to 286 s each on one shared H100.", "turning groups about their bonds, with no energies, 2 runs: 2 to 3 s each on 4 vCPUs (AMD EPYC).", "r²SCAN+rVV10 search for saddles and their ends in our DFT code, with the learned potential PET-MAD choosing the steps, 2 runs (123 atoms): 12,608 to 16,677 s each on 16 vCPUs (AMD EPYC, Intel Xeon).", "rev-vdW-DF2 single point of a molecule in our DFT code, with a search for lower electronic states, 2 runs (2 atoms): 11 to 22 s each on 8 vCPUs (AMD EPYC, Intel Xeon).", "RPBE single point of a molecule in our DFT code, with a search for lower electronic states, 2 runs (2 atoms): 6 to 15 s each on 8 vCPUs (AMD EPYC, Intel Xeon).", "HSE06-D3(BJ) single point of a molecule in our DFT code, with a search for lower electronic states, 2 runs (2 atoms): 19 to 24 s each on 8 vCPUs (Intel Xeon).", "ωB97M-V single point of a molecule in our DFT code, with a search for lower electronic states, 2 runs (2 atoms): 29 to 71 s each on 8 vCPUs (AMD EPYC, Intel Xeon).", "rev-vdW-DF2 single point in our DFT code, with a search for lower electronic states, 3 runs (121 to 123 atoms): 57 to 259 s each on 16 vCPUs (AMD EPYC, Intel Xeon, Intel Xeon Platinum 8259CL).", "RPBE single point in our DFT code, with a search for lower electronic states, 3 runs (121 to 123 atoms): 37 to 98 s each on 16 vCPUs (AMD EPYC, Intel Xeon).", "HSE06-D3(BJ) single point in our DFT code, with a search for lower electronic states, 3 runs (121 to 123 atoms): 384 to 1,036 s each on 16 vCPUs (AMD EPYC, Intel Xeon).", "ωB97M-V single point in our DFT code, with a search for lower electronic states, 3 runs (121 to 123 atoms): 2,593 to 5,371 s each on 16 vCPUs (Intel Xeon).", "r²SCAN+rVV10 force constants by finite differences in our DFT code, 5 runs (121 to 123 atoms): 1,032 to 3,147 s each on 16 vCPUs (AMD EPYC, Intel Xeon, Intel Xeon Platinum 8259CL).", "r²SCAN+rVV10 force constants by finite differences in our DFT code, 2 runs (2 atoms): 24 to 55 s each on 8 vCPUs (AMD EPYC, Intel Xeon).", "rev-vdW-DF2 single points on 2 structures in our DFT code, with a search for lower electronic states (123 atoms): 136 s on 16 vCPUs (Intel Xeon).", "RPBE single points on 2 structures in our DFT code, with a search for lower electronic states (123 atoms): 74 s on 16 vCPUs (AMD EPYC).", "HSE06-D3(BJ) single points on 2 structures in our DFT code, with a search for lower electronic states (123 atoms): 1,706 s on 16 vCPUs (Intel Xeon).", "ωB97M-V single points on 2 structures in our DFT code, with a search for lower electronic states (123 atoms): 84 s on one H100."]}